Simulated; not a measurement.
{"formula": "IrAu8", "space_group": "I4/mmm", "property": "electric field gradients and quadrupole couplings", "method": {"name": "r²SCAN", "program": "dft", "known_error": "These runs use's own PAW data, which differ from the ground state's."}, "notes": ["The gradients are for atoms at rest. Vzz is the tensor's principal value of largest size. A coupling is the size of eQVzz/h, for the isotope's tabulated quadrupole moment Q (Stone, IAEA, INDC(NDS)-0833, 2021). A site's number counts its element's sites in the structure's order.", "Spin–orbit coupling is left out, which can move the gradients at and beside Ir and Au. In our tests it moved some heavy elements' by next to nothing, and Bi's in Bi₂Se₃ by over half."], "caution": "Some of these results are doubtful; see the notes after them.", "structure": {"cell": {"a": 8.685, "c": 4.083}, "sites": [["Ir", "2a", 0, 0, 0], ["Au", "8h", 0.336, 0.336, 0], ["Au", "8i", 0.3306, 0, 0]], "relaxed_in": "r²SCAN", "starting_structure": "a guess, made by putting other elements into a known structure and scaling its cell"}, "values": {"sites": {"Ir": {"Vzz_1e21_V_per_m2": 2.79, "asymmetry": 0.0, "isotope": "191Ir", "quadrupole_coupling_size_MHz": 55.0, "highest_NQR_line_MHz": 27.5}, "Au1": {"Vzz_1e21_V_per_m2": 3.76, "asymmetry": 0.4, "Vzz_axis": "at right angles to c", "isotope": "197Au", "quadrupole_coupling_size_MHz": 49.8, "highest_NQR_line_MHz": 25.5}, "Au2": {"Vzz_1e21_V_per_m2": -3.75, "asymmetry": 0.08, "Vzz_axis": "at right angles to c (along its bonds to Au and Ir)", "isotope": "197Au", "quadrupole_coupling_size_MHz": 49.5, "highest_NQR_line_MHz": 24.8}}}, "ground_state": {"method": "r²SCAN", "program": "dft", "energy_above_hull_meV_per_atom": 162, "magnetic_order": "none"}, "notes_on_the_results": {"notes": ["By Löwdin's projections in the DFT code, Au1's d orbitals hold 9.73 electrons, and dxy + dx²−y² − (dxz + dyz)/2 − dz² is −0.02, with z along the axis of Vzz; Au2's d orbitals hold 9.76 electrons, and dxy + dx²−y² − (dxz + dyz)/2 − dz² is +0.02, with z along the axis of Vzz. These counts move charge from anions to cations, so they compare only between sites with like neighbours, and to about 0.03 electron. A positive imbalance makes Vzz more positive, but uneven p orbitals, which aren't counted, often outweigh it.", "The gradient at Au1 and Au2 is less sure than the known error says. Those of linear gold(I) were 11 to 38% too small, and those of square-planar gold(III) up to 1.9 mm/s off, most of all where the measured one is near zero.", "The gradient at Ir is less sure than the known error says.", "At Ir, a coarser mesh of k-points may change the gradient by up to a quarter, or by 0.04 × 10²¹ V/m² where it is small."]}, "run_times": {"this_property": ["r²SCAN single point with electric field gradients (9 atoms, 2,560 k-points): 1.9 min on 4 vCPUs (Intel Xeon).", "r²SCAN single point with electric field gradients on a coarser k-mesh as a check (9 atoms, 1,296 k-points): 88 s on 4 vCPUs (Intel Xeon).", "r²SCAN single point (9 atoms, 648 k-points): 33 s on 4 vCPUs (Intel Xeon).", "Together these used 16 vCPU-minutes."]}}